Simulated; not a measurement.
{"formula": "Cu2MgSiSe2S2", "space_group": "Fmm2", "property": "point defect", "of": {"defect": "V on Mg's site"}, "method": {"name": "DD-RSH-CAM supercell at one k-point, with the atoms held where r²SCAN left them after a search in PBEsol, and corrected for its size", "program": "Our DFT code for the hybrid's energies, with VASP 6.6.1 for the search and the defect's orbitals, our DFT code for the band gap and the permittivities, and pydefect 0.10.1 for the correction", "known_error": "Only four levels of V to Ni in semiconductors were checked, which were 0.5 eV from measured ones on average and up to 1.2. Those checks against measurement, and any on this hybrid's levels in the notes, took its energies from VASP, and weren't repeated with our DFT code's, which are used here."}, "notes": ["Charges from +3 to −3 were calculated, in a supercell of 48 atoms whose images lie 10.2 Å apart. There, at one mean-value k-point, away from Γ, VASP relaxed 42 defect structures with PBEsol, and then, with r²SCAN, the best at each charge that the defect held. A relaxation stops, often at its first step in the second functional, once it is predicted to gain under 4 meV more in the first or 8 meV in the second, and that gain is counted. One that runs out of steps may have up to 50 meV left. The size correction (after Kumagai and Oba) uses a static permittivity of 8.5 to 8.9 by axis.", "Only the nearest neighbours are listed, so longer bonds may be left out.", "The remaining notes are on the crystal's structure and ground state.", "r²SCAN puts Cu's and Ag's filled d levels too high, so such a compound's gap is typically 0.6 to 1.1 eV too narrow, and can close."], "caution": "Some of these results are doubtful; see the notes after them.", "structure": {"cell": {"a": 7.811, "b": 7.832, "c": 10.548}, "sites": [["Cu", "8b", 0.25, 0.25, 0], ["Mg", "4a", 0, 0, 0.2234], ["Si", "4a", 0, 0, 0.7328], ["Se", "8c", 0, 0.2318, 0.864], ["S", "8d", 0.2214, 0, 0.6101]], "relaxed_in": "r²SCAN", "starting_structure": "a calculated one from the Open Quantum Materials Database"}, "values": {"host_band_gap_eV": 3.0, "stable_charges": [1, 0], "transition_levels": [{"charges": "+1/0", "above_valence_band_eV": 0.33, "below_conduction_band_eV": 2.68}]}, "ground_state": {"method": "r²SCAN", "program": "our DFT code", "energy_above_hull_meV_per_atom": 25, "magnetic_order": "none"}, "notes_on_the_results": {"notes": ["VASP then ran DD-RSH-CAM on eight of the defect's structures and on the perfect cell, with the atoms held. Those are the states that were stable in r²SCAN or might become so, with any other spin that lay lowest in PBEsol but that neither of the two could hold, and the hybrid hasn't tested any other charge. The valence-band top is the perfect cell's highest level, moved by r²SCAN's step from its k-point to the true top, and the gap of 3.0 eV is DD-RSH-CAM's by our DFT code. DD-RSH-CAM's share of exact exchange falls from 100% at short range to 15% at long range, which is the inverse of the crystal's electronic permittivity, and is half way between at 0.4 Å. In our tests DD-RSH-CAM gives Cu₂O its measured gap, but makes those of CuCl, CuBr and CuI 0.5 to 0.8 eV too wide. Our DFT code then ran each of VASP's DD-RSH-CAM supercells again, with its own PAW files, starting from VASP's spins, and sought no other spin. The hybrid's energies and forces, the potentials for its size corrections and the perfect cell's levels are all our DFT code's. VASP's runs give only the shapes and heights of the defect's orbitals, which decide whether a state counts, and the atoms' shares of the spin.", "As the Fermi level rises through the gap, the defect's charge goes from +1 to 0. (+1/0) lies 0.33 eV above the valence-band top and 2.68 eV below the conduction-band bottom. No negative state was found to be stable in the gap (though the crossing (0/−1) lies only 0.16 eV inside the conduction band).", "Counting from the valence-band top, the study from r²SCAN's energies, in HSE06's gap of 2.4 eV, has (+1/0) at 0.64 eV; (0/−1) at 2.39 eV. That puts (+1/0) 1.77 eV and (0/−1) 0.02 eV below HSE06's conduction-band bottom.", "At a charge of +1, with two unpaired electrons and 92% of the atoms' spin on one V, it has 2 S at 2.40 Å and 2 Se at 2.51 Å, where Mg had 2 S at 2.48 Å and 2 Se at 2.57 Å. At a charge of 0, with three unpaired electrons and 95% of the atoms' spin on one V, it has 2 S at 2.43 Å and 2 Se at 2.62 Å, where Mg had 2 S at 2.48 Å and 2 Se at 2.57 Å, and lies 0.3 Å off the site.", "In DD-RSH-CAM some of the charge is in a band at a charge of +3 and +2, so those are left out.", "At a charge of −3 at least one starting structure didn't settle, or rearranged the whole cell, and is left out. Where V has a partly filled d or f shell, its levels are less sure, since its structures and spins come from semilocal functionals, and a hybrid too can misplace such a shell."]}, "run_times": {"this_property": ["Our DFT code, r²SCAN DFPT permittivity and Born charges with their ground state (8 atoms, 96 k-points, further k-points of its own for the field's response): 27 s on 16 vCPUs (AMD EPYC).", "Our DFT code, RPA@r²SCAN dielectric matrix at one q-point with its ground state (8 atoms, 4 k-points, 673 empty bands, 150 eV screening cutoff): 20 s on 16 vCPUs (AMD EPYC).", "Our DFT code, DD-RSH-CAM single point (8 atoms, 4×4×4 k-mesh): 44 s on 16 vCPUs (AMD EPYC).", "Our DFT code, DD-RSH-CAM's screened stand-in single point with band energies (8 atoms, 4×4×4 k-mesh, bands at 3 k-points): 67 s on 16 vCPUs (AMD EPYC).", "Our DFT code, r²SCAN single point (8 atoms, 4×4×4 k-mesh): 8 s on 4 vCPUs (AMD EPYC).", "Our DFT code, HSE06 single point with band energies (8 atoms, 4×4×4 k-mesh, bands at 3 k-points): 46 s on 16 vCPUs (AMD EPYC).", "Our DFT code, r²SCAN single point with band energies (8 atoms, 128 k-points, bands at 4 k-points): 9 s on 4 vCPUs (AMD EPYC).", "Our DFT code, r²SCAN DFPT Γ-point phonons, permittivity and Born charges with their ground state (8 atoms, 96 k-points, further k-points of its own for the field's response): 42 s on 16 vCPUs (AMD EPYC).", "pydefect, finite-size charge corrections, 61 runs: 2 to 4 s each on 4 vCPUs, summing to 2.5 min.", "Our DFT code, DD-RSH-CAM single point of a supercell, 9 runs (48 atoms, 1 k-point): from 3.7 min to 20 min (spin-polarised) on 4 vCPUs (Intel Xeon), summing to 90 min.", "Its runs, timed or not, include those on the perfect crystal, and the semilocal search for the defect's structures."]}}